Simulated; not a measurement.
{"formula": "Ni2Pt2Cu", "space_group": "Immm", "property": "orbital make-up of the electronic states", "method": {"name": "r²SCAN, with Löwdin's projections of the states", "program": "our DFT code", "known_error": "In our tests on 61 crystals, our DFT code and VASP agreed within 0.05 eV on a centre and 1 point on a share nine times in ten, but another choice of orbitals often changes a share by 10 to 60% of itself, and typically moves a centre by 0.1 eV, or by 0.3 for an early metal's d and 0.7 for a metal's p."}, "notes": ["Our DFT code projects the states on free atoms' orbitals, made orthogonal by Löwdin's method, and our own script averages over energy, so counts and shares are approximate.", "A shell's centre is the mean energy of the middle 80% of its filled states, over all its element's atoms, and its marks are the means around their 10% and 90% points. Its count includes its share of the bonds, so a formally empty shell has one too.", "Energies are from the Fermi level, and states are counted down to −12 eV. A shell may have gaps between its marks, so its centre is a mean and needn't be a level. Weight in a distant band can pull a mark far out, and the centre too.", "Densities of states are of both spins, and are converged to about 5%, except beside narrow peaks and in dips. Those at the Fermi level are averaged over about 0.1 eV, so beside a steep edge they take in its tail.", "The rest of the states lies in shells that aren't named, such as most elements' outer s, or in no orbital, as between the atoms. Most metals' empty p shells aren't projected on, so their neighbours' counts and shares take in part of that weight.", "These states are calculated without spin–orbit coupling, which would split Pt 5d.", "The remaining notes are on the crystal's structure and ground state.", "r²SCAN can give a metal moments that are too large, or that the real one lacks, and can choose the wrong order."], "structure": {"cell": {"a": 2.717, "b": 3.535, "c": 13.323}, "sites": [["Ni", "4i", 0, 0, 0.2044], ["Pt", "4i", 0, 0, 0.3953], ["Cu", "2a", 0, 0, 0]], "relaxed_in": "r²SCAN", "starting_structure": "a calculated one from the Alexandria database"}, "values": {"filled_shells": {"Ni 3d": {"electrons_per_atom": 8.7, "centre_eV": -2.06, "lower_mark_eV": -4.3, "upper_mark_eV": -0.5}, "Pt 5d": {"electrons_per_atom": 9.1, "centre_eV": -3.51, "lower_mark_eV": -5.7, "upper_mark_eV": -0.8}, "Cu 3d": {"electrons_per_atom": 9.7, "centre_eV": -2.58, "lower_mark_eV": -4.6, "upper_mark_eV": -1.1}}, "states_at_the_fermi_level_per_eV_per_atom": 0.82, "mean_states_per_eV_per_atom_in_ranges_from_the_fermi_level": {"−1.5 to 0 eV": 1.64, "−0.3 to 0 eV": 1.11, "0 to 0.3 eV": 0.74, "0 to 1.5 eV": 0.52}, "shares_at_the_fermi_level_percent": {"Ni 3d": 49, "Pt 5d": 32, "Cu 3d": 7, "the rest": 11}, "states_at_the_fermi_level_per_eV_per_atom_of_its_element": {"Ni 3d": 1.01, "Pt 5d": 0.67, "Cu 3d": 0.31}}, "ground_state": {"method": "r²SCAN", "program": "our DFT code", "energy_above_hull_meV_per_atom": 30, "magnetic_order": "ferromagnetic"}, "notes_on_the_results": {"notes": ["Within 1.5 eV of the Fermi level the density of states, per eV and atom and averaged over about 0.1 eV, is highest (2.12) at −1.15 eV. Within 1.5 eV of the Fermi level it is lowest (0.25) at +1.45 eV."]}, "run_times": {"this_property": ["Our DFT code, r²SCAN single point with density of states (5 atoms, 13×13×13 k-mesh, 25×25×25 k-mesh for the density of states, spin-polarised): 70 s on 16 vCPUs (AMD EPYC)."]}}